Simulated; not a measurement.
{"formula": "Sr2ZnSbN", "space_group": "P2_1/m", "property": "surface energy and band edges", "of": {"face": "(1 0 0)", "termination": "N, with 2 Sr at 0.17 Å beneath it as cut"}, "method": {"name": "r²SCAN+rVV10 on a slab, with HSE06 for the band edges that are marked so", "program": "dft", "known_error": "In our tests on ten faces, ionisation energies were on average 0.4 eV off in HSE06 and 0.8 in r²SCAN, and up to 1.1 and 1.7 too low (MgO), and seven faces' affinities 0.3 and 0.4 eV off on average, and up to 0.9 and 1.2; the surface energy is untested."}, "notes": ["The cut breaks 5.4 Sr–N (2.47 Å) and 5.4 Sr–Sb (3.46 Å) bonds per nm², for the two new faces together.", "The slab is bare and stoichiometric. A learned potential (PET-OMat) chose its cut and starting positions, from which r²SCAN+rVV10 relaxed it, with its middle held. A reconstruction may have been missed.", "The values leave out spin–orbit coupling.", "The remaining notes are on the crystal's structure and ground state.", "Without spin–orbit coupling, a narrow gap in r²SCAN+rVV10 of a compound of Sb, Te, Hg or Tl can be too wide as well as too narrow."], "structure": {"cell": {"a": 7.069, "b": 4.184, "c": 8.776, "beta": 108.42}, "sites": [["Sr", "2e", 0.1888, 0.25, 0.3687], ["Sr", "2e", 0.1959, 0.25, 0.9686], ["Zn", "2e", 0.5506, 0.25, 0.7585], ["Sb", "2e", 0.68, 0.25, 0.3011], ["N", "2e", 0.8327, 0.25, 0.8316]], "relaxed_in": "r²SCAN+rVV10", "starting_structure": "a calculated one from the Alexandria database", "slab": {"atoms": 30, "thickness_A": 20.1, "surface_cell": {"a": 4.18, "b": 8.78, "gamma": 90.0}}}, "values": {"surface_energy_J_per_m2": 0.74, "ionisation_energy_eV": 2.21, "electron_affinity_eV": 1.55, "ionisation_energy_hse06_eV": 2.37, "electron_affinity_hse06_eV": 1.35, "gap_at_face_eV": 0.66, "tensile_surface_stress_averaged_over_directions_N_per_m": 1.1, "outer_atoms_move_out_from_slab_middle_A": {"N": -0.09}}, "ground_state": {"method": "r²SCAN+rVV10", "program": "dft", "energy_above_hull_meV_per_atom": 0, "magnetic_order": "none"}, "run_times": {"this_property": ["The learned potential PET-OMat, first guess at the structure, which DFT may not use (10 atoms): 8 s on 4 vCPUs (Intel Xeon).", "The learned potential PET-OMat, screening and relaxations of candidate slabs, 3 runs (at most 128 atoms): from 29 s (1 face) to 4.2 min (14 faces) on 16 vCPUs (AMD EPYC), summing to 5.3 min.", "r²SCAN+rVV10 relaxation in a fixed cell, 6 runs (cell with vacuum): from 30 s (20 atoms, 18 k-points, 6 steps) to 51 s (30 atoms, 24 k-points, 2 steps) on 16 vCPUs (Intel Xeon), summing to 4.2 min.", "r²SCAN+rVV10 single point, 7 runs: from 10 s (10 atoms, 168 k-points) to 51 s (30 atoms, 28 k-points, cell with vacuum) on 16 vCPUs (Intel Xeon), summing to 3.4 min.", "r²SCAN+rVV10 single point, 5 runs: from 21 s (10 atoms, 126 k-points) to 36 s (20 atoms, 12 k-points, cell with vacuum) on 4 vCPUs (Intel Xeon), summing to 2.4 min.", "r²SCAN+rVV10 single point with band energies, 3 runs (30 atoms, cell with vacuum): from 60 s to 67 s (both of those: 28 k-points, bands at 26 k-points) on 16 vCPUs (Intel Xeon), summing to 3.1 min.", "r²SCAN+rVV10 single point with band energies, 2 runs (10 atoms, 72 k-points, bands at 1 k-point): 10 to 20 s each on 4 vCPUs (Intel Xeon).", "HSE06 single point with band energies (10 atoms, 72 k-points, bands at 1 k-point): 31 s on 16 vCPUs (Intel Xeon).", "HSE06 single point, 3 runs (20 atoms, cell with vacuum): from 38 s (8 k-points) to 65 s (12 k-points) on 16 vCPUs (Intel Xeon), summing to 2.4 min.", "Together these used 5.3 vCPU-hours.", "These runs were for 3 cuts of its faces together."]}}